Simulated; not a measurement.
{"material": "amorphous Si₀.₆Ge₀.₄O₂ on monolayer MoSe₂", "family": "amorphous insulators on monolayer channels", "design": {"channel": "MoSe2", "host": "Si", "guest": "Ge", "share": 0.4, "nitrogen": 0}, "what": "one cell of amorphous Si₀.₆Ge₀.₄O₂", "formula": "Ge15O76Si23", "method": "Quenched from the melt with the learned potential PET-MAD, which also gave the vibrations, and relaxed with its cell in r²SCAN (our DFT code). The gap with vibrations is from one snapshot, so its difference from the gap at rest is noisy. A gap is at Γ. It passes over one filled level for every 20 anions, and up to as many empty ones that are spread over fewer than ten atoms. The optical permittivity is from r²SCAN in VASP.", "check_against_measurements": {"summary": "This method failed its check, against 20 barriers for holes by photoemission on MoS₂ and WS₂ of one or more layers. A change of insulator was 1.31 eV off (root mean square), where 0.5 was allowed and predicting no change gives 1.28. The values were 1.0 eV off, and the worst, one each of TiO₂ and ZnO, 2.5 eV. Three changes of channel on silica were 0.95 eV off, against 0.57. Six conduction edges by internal photoemission were from 0.4 eV too low to 1.4 eV too high. These figures are from before hydrogen was tethered to the anions in the melt. The channel's gap, which the barrier for electrons subtracts, is unchecked, as are the density, the permittivity and the bonds.", "properties": {}}, "caveats": ["By our own rule, a cell is partly crystallised if its cations' strongest Bragg peak is over half a perfect crystal's. Glassy ones have 0.15 to 0.4 of it, and some lie between.", "The hybrid's gaps of these glasses can miss those of real films by about 2 eV either way. Silica's is 9.9 eV against a measured 8.9 (Afanas'ev and Stesmans, 2000)."], "quench_ps": 13.8, "partly_crystallised": false, "density_g_cm3": 2.869, "optical_permittivity_zz": 2.293, "gap_ev": {"r2scan": 4.74, "hse06": 5.982, "dielectric_dependent_pbe0": 8.793, "dielectric_dependent_pbe0_with_vibrations": 8.559}, "cations": {"Ge": {"anions_around": 4.067, "median_bond_angstrom": 1.745}, "Si": {"anions_around": 4.0, "median_bond_angstrom": 1.622}}, "largest_force_left_ev_angstrom": 0.035, "structure_from_learned_potential": {"lattice_angstrom": [[12.017, 0.0, 0.0], [0.0, 12.017, 0.0], [0.0, 0.0, 12.017]], "sites_fractional": [["O", 0.6558, 0.2038, 0.2373], ["O", 0.5003, 0.5731, 0.3094], ["O", 0.536, 0.4513, 0.9325], ["Si", 0.369, 0.5651, 0.3513], ["O", 0.358, 0.2444, 0.1032], ["Si", 0.2557, 0.912, 0.0857], ["Si", 0.7958, 0.3294, 0.7101], ["O", 0.8117, 0.3616, 0.254], ["O", 0.5041, 0.8496, 0.2463], ["O", 0.5374, 0.8501, 0.7253], ["O", 0.7747, 0.2535, 0.8244], ["O", 0.9658, 0.485, 0.9384], ["O", 0.2995, 0.0356, 0.0549], ["O", 0.6099, 0.0135, 0.3427], ["O", 0.3023, 0.4568, 0.3105], ["Si", 0.8455, 0.492, 0.2492], ["Ge", 0.2367, 0.5223, 0.5594], ["Si", 0.5313, 0.5871, 0.939], ["O", 0.986, 0.1332, 0.2367], ["Si", 0.8579, 0.155, 0.773], ["O", 0.9357, 0.5027, 0.15], ["Ge", 0.0143, 0.8611, 0.6858], ["Ge", 0.1022, 0.2205, 0.7763], ["Si", 0.8877, 0.8084, 0.4586], ["O", 0.271, 0.9044, 0.2202], ["O", 0.4123, 0.9666, 0.4127], ["O", 0.4005, 0.6162, 0.9494], ["O", 0.7765, 0.7323, 0.4521], ["Si", 0.6247, 0.7508, 0.7502], ["O", 0.3273, 0.8137, 0.0294], ["O", 0.6944, 0.3268, 0.4298], ["O", 0.342, 0.6935, 0.3074], ["Ge", 0.3135, 0.7255, 0.9164], ["O", 0.1186, 0.2116, 0.6331], ["O", 0.3545, 0.8921, 0.6059], ["O", 0.4426, 0.0672, 0.2165], ["Si", 0.1454, 0.6496, 0.7531], ["O", 0.8993, 0.5243, 0.3691], ["Ge", 0.9666, 0.0369, 0.3506], ["O", 0.1279, 0.242, 0.0659], ["O", 0.2092, 0.4475, 0.1187], ["Ge", 0.488, 0.7247, 0.3181], ["O", 0.0357, 0.573, 0.7554], ["O", 0.2449, 0.5852, 0.689], ["O", 0.6627, 0.5386, 0.4885], ["Si", 0.1807, 0.446, 0.2503], ["Si", 0.176, 0.863, 0.3077], ["Ge", 0.1087, 0.2056, 0.2091], ["Ge", 0.2485, 0.3265, 0.0469], ["O", 0.8016, 0.1412, 0.3502], ["O", 0.579, 0.6528, 0.8315], ["O", 0.0804, 0.988, 0.6674], ["Si", 0.7023, 0.0793, 0.2732], ["O", 0.349, 0.5763, 0.4848], ["Si", 0.7433, 0.2686, 0.3206], ["Si", 0.9905, 0.4592, 0.8091], ["O", 0.8146, 0.6252, 0.014], ["O", 0.7312, 0.8045, 0.8097], ["O", 0.1256, 0.8937, 0.0501], ["O", 0.391, 0.201, 0.6457], ["O", 0.6603, 0.6952, 0.6345], ["O", 0.7535, 0.9995, 0.18], ["O", 0.2361, 0.0524, 0.5064], ["O", 0.8026, 0.0328, 0.7729], ["Si", 0.6648, 0.674, 0.5026], ["Ge", 0.0435, 0.7948, 0.1187], ["O", 0.2978, 0.3842, 0.9244], ["O", 0.9925, 0.7299, 0.4203], ["O", 0.598, 0.6222, 0.0508], ["O", 0.8611, 0.222, 0.6515], ["O", 0.8749, 0.923, 0.3841], ["Si", 0.4871, 0.9734, 0.303], ["O", 0.8021, 0.9336, 0.9847], ["Ge", 0.026, 0.5901, 0.3985], ["O", 0.0988, 0.5398, 0.514], ["Si", 0.7173, 0.6515, 0.1039], ["O", 0.9089, 0.8439, 0.5878], ["O", 0.2273, 0.1696, 0.8328], ["Si", 0.4096, 0.8913, 0.7276], ["O", 0.1165, 0.7604, 0.682], ["O", 0.9831, 0.1506, 0.8259], ["O", 0.9194, 0.8584, 0.1555], ["O", 0.5065, 0.3792, 0.521], ["O", 0.0866, 0.9598, 0.3233], ["Si", 0.3349, 0.121, 0.1557], ["O", 0.1154, 0.7619, 0.2407], ["O", 0.2699, 0.3809, 0.5666], ["Ge", 0.1076, 0.0862, 0.5631], ["O", 0.8784, 0.4309, 0.7401], ["Si", 0.6384, 0.4095, 0.5204], ["O", 0.4315, 0.4207, 0.7345], ["O", 0.1123, 0.5551, 0.2875], ["O", 0.9984, 0.1088, 0.4723], ["O", 0.2321, 0.1347, 0.2438], ["O", 0.9562, 0.8581, 0.8193], ["Si", 0.9375, 0.5719, 0.0346], ["Ge", 0.4334, 0.3697, 0.8705], ["Si", 0.3073, 0.939, 0.4906], ["Ge", 0.8226, 0.908, 0.8452], ["O", 0.4564, 0.2252, 0.868], ["Ge", 0.4018, 0.3434, 0.615], ["O", 0.2311, 0.8446, 0.4298], ["O", 0.3425, 0.8004, 0.7977], ["O", 0.1839, 0.6726, 0.881], ["O", 0.6924, 0.378, 0.6411], ["O", 0.5612, 0.7395, 0.4439], ["O", 0.7173, 0.7841, 0.1316], ["O", 0.0246, 0.6741, 0.0428], ["Ge", 0.3644, 0.1508, 0.7814], ["O", 0.7436, 0.5765, 0.2149], ["O", 0.0829, 0.3613, 0.8048], ["Si", 0.7968, 0.8919, 0.1117], ["O", 0.1155, 0.3322, 0.2842], ["O", 0.4019, 0.0125, 0.7857]]}, "structure_after_r2scan": {"lattice_angstrom": [[12.056, 0.175, -0.085], [0.175, 11.639, 0.226], [-0.085, 0.226, 12.179]], "sites_fractional": [["O", 0.6491, 0.2124, 0.2437], ["O", 0.4981, 0.5625, 0.328], ["O", 0.5353, 0.4407, 0.9368], ["Si", 0.3642, 0.5564, 0.3582], ["O", 0.3547, 0.2554, 0.1022], ["Si", 0.2504, 0.9176, 0.0794], ["Si", 0.796, 0.3351, 0.7198], ["O", 0.8086, 0.3642, 0.2581], ["O", 0.5016, 0.8438, 0.2512], ["O", 0.5421, 0.8482, 0.7201], ["O", 0.7782, 0.2475, 0.8282], ["O", 0.9731, 0.4859, 0.9466], ["O", 0.2968, 0.044, 0.0496], ["O", 0.6146, 0.0064, 0.3346], ["O", 0.3038, 0.447, 0.3112], ["Si", 0.8487, 0.4952, 0.2517], ["Ge", 0.2307, 0.5077, 0.5661], ["Si", 0.5341, 0.5808, 0.9411], ["O", 0.9822, 0.14, 0.2254], ["Si", 0.8632, 0.1514, 0.7729], ["O", 0.9402, 0.5027, 0.1561], ["Ge", 0.0142, 0.8613, 0.6788], ["Ge", 0.0997, 0.2169, 0.7716], ["Si", 0.8865, 0.8099, 0.459], ["O", 0.2689, 0.9033, 0.2122], ["O", 0.415, 0.9769, 0.4092], ["O", 0.4052, 0.6161, 0.9574], ["O", 0.7741, 0.7368, 0.4536], ["Si", 0.6299, 0.7443, 0.7509], ["O", 0.3185, 0.8214, 0.0142], ["O", 0.6988, 0.3193, 0.4378], ["O", 0.3394, 0.6899, 0.3097], ["Ge", 0.3131, 0.7237, 0.9112], ["O", 0.1107, 0.2194, 0.6295], ["O", 0.3582, 0.9024, 0.6036], ["O", 0.4441, 0.0679, 0.2092], ["Si", 0.1445, 0.6453, 0.7528], ["O", 0.9013, 0.5212, 0.3707], ["Ge", 0.9628, 0.0461, 0.3452], ["O", 0.124, 0.2555, 0.0604], ["O", 0.2061, 0.4616, 0.121], ["Ge", 0.4835, 0.7182, 0.3296], ["O", 0.0287, 0.5802, 0.7599], ["O", 0.2378, 0.5674, 0.694], ["O", 0.6687, 0.5371, 0.4884], ["Si", 0.1814, 0.4477, 0.2517], ["Si", 0.1781, 0.8689, 0.3057], ["Ge", 0.1059, 0.2092, 0.2005], ["Ge", 0.2431, 0.3414, 0.045], ["O", 0.8035, 0.1356, 0.3416], ["O", 0.581, 0.6446, 0.8316], ["O", 0.077, 0.9914, 0.656], ["Si", 0.7003, 0.0805, 0.2652], ["O", 0.3345, 0.5691, 0.4873], ["Si", 0.7408, 0.2698, 0.3244], ["Si", 0.9854, 0.4637, 0.8171], ["O", 0.8201, 0.6312, 0.0152], ["O", 0.7335, 0.7966, 0.815], ["O", 0.1184, 0.9045, 0.0511], ["O", 0.4082, 0.1872, 0.6566], ["O", 0.6694, 0.6889, 0.6385], ["O", 0.7477, 0.0116, 0.1638], ["O", 0.2344, 0.0647, 0.4998], ["O", 0.8065, 0.0289, 0.7609], ["Si", 0.6675, 0.6748, 0.5076], ["Ge", 0.042, 0.8008, 0.1224], ["O", 0.2934, 0.3955, 0.9212], ["O", 0.9923, 0.727, 0.4283], ["O", 0.6048, 0.6151, 0.0481], ["O", 0.8686, 0.2333, 0.6585], ["O", 0.8772, 0.926, 0.379], ["Si", 0.4889, 0.9727, 0.3009], ["O", 0.8119, 0.9395, 0.9748], ["Ge", 0.0261, 0.584, 0.4049], ["O", 0.092, 0.5202, 0.5212], ["Si", 0.7195, 0.657, 0.0988], ["O", 0.9054, 0.8459, 0.5858], ["O", 0.227, 0.1658, 0.8268], ["Si", 0.4121, 0.8846, 0.7243], ["O", 0.1214, 0.7597, 0.6749], ["O", 0.9882, 0.1385, 0.8254], ["O", 0.9132, 0.8589, 0.1558], ["O", 0.5102, 0.3754, 0.5249], ["O", 0.0882, 0.9692, 0.3256], ["Si", 0.3335, 0.1254, 0.1503], ["O", 0.1114, 0.7679, 0.2462], ["O", 0.2762, 0.3644, 0.5741], ["Ge", 0.1046, 0.0965, 0.5539], ["O", 0.8674, 0.4422, 0.7568], ["Si", 0.641, 0.4058, 0.5236], ["O", 0.4362, 0.4141, 0.7377], ["O", 0.1165, 0.5578, 0.2985], ["O", 0.9959, 0.1231, 0.4613], ["O", 0.231, 0.1346, 0.2359], ["O", 0.9601, 0.8503, 0.8116], ["Si", 0.9435, 0.5746, 0.0395], ["Ge", 0.4295, 0.3656, 0.8752], ["Si", 0.3103, 0.9489, 0.4861], ["Ge", 0.8267, 0.9014, 0.8398], ["O", 0.4487, 0.2153, 0.8811], ["Ge", 0.4115, 0.3344, 0.6214], ["O", 0.2399, 0.8512, 0.4255], ["O", 0.3509, 0.7799, 0.7847], ["O", 0.1852, 0.6693, 0.8777], ["O", 0.6904, 0.3784, 0.647], ["O", 0.557, 0.7394, 0.4526], ["O", 0.7104, 0.7945, 0.116], ["O", 0.0295, 0.6779, 0.048], ["Ge", 0.3657, 0.1413, 0.789], ["O", 0.7484, 0.5869, 0.2151], ["O", 0.0748, 0.3591, 0.8055], ["Si", 0.795, 0.8999, 0.1014], ["O", 0.1134, 0.3326, 0.2799], ["O", 0.397, 0.9963, 0.7984]]}, "run_times": ["r²SCAN and HSE06 on the channel in our DFT code, 2 runs (3 to 12 atoms): 10 to 58 s each on 16 vCPUs (AMD EPYC).", "melt, quench and vibrations of the glass with PET-MAD, 6 runs (114 atoms): 1,279 to 2,424 s each on 4 vCPUs (AMD EPYC, Intel Xeon).", "r²SCAN relaxation of the glass in our DFT code, 6 runs (114 atoms): 92 to 279 s each on 16 vCPUs (AMD EPYC, Intel Xeon).", "levels of the glass in our DFT code, once with HSE06 and twice with dielectric-dependent PBE0, 6 runs (114 atoms): 265 to 495 s each on 16 vCPUs (AMD EPYC, Intel Xeon).", "melt and quench of the film with PET-MAD, 16 runs (147 atoms): 1,094 to 2,030 s each on 4 vCPUs (AMD EPYC, Intel Xeon).", "relaxation of the sheet on the film with PET-MAD and D3, 16 runs (183 atoms): 310 to 762 s each on 4 vCPUs (AMD EPYC, Intel Xeon).", "r²SCAN+rVV10 relaxation of the stack in our DFT code, 16 runs (183 atoms): 74 to 275 s each on 16 vCPUs (AMD EPYC)."]}